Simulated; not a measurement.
{"formula": "CoIr3", "space_group": "P-6m2", "property": "Bader charges", "method": {"name": "r²SCAN, with Bader's analysis of the density", "program": "our DFT code", "known_error": "In our tests on over 100 crystals, our DFT code's and VASP's mean charges of an element differed by 0.01 e in the median, and by about 0.3 e at most, in perchlorates, where our DFT code's match a calculation with all the electrons."}, "notes": ["Sites are numbered by element in the order of the structure's list, and are given only where an element's atoms differ by 0.05 e or more.", "A Bader charge is not an oxidation state: in a salt it's usually smaller, and in an alloy it also counts how the atoms share the space.", "Our own script averages the atoms' charges, and gives any maximum of the density on a bond between two like atoms of a non-metal or metalloid to those atoms.", "Electrons between the atoms, as in an electride, count as an atom's unless the density has a maximum there.", "The values leave out spin–orbit coupling.", "The remaining notes are on the crystal's structure and ground state.", "r²SCAN puts the magnetic metals Cr, Fe and Co too low in energy beside many of their compounds, so one that has been made can seem unstable, most of all where that element is among its competing phases.", "r²SCAN can give a metal moments that are too large, or that the real one lacks, and can choose the wrong order."], "caution": "The crystal's structure or ground state is in some doubt; see the notes after the results.", "structure": {"cell": {"a": 2.7, "c": 8.592}, "sites": [["Co", "1a", 0, 0, 0], ["Ir", "1b", 0, 0, 0.5], ["Ir", "2h", "1/3", "2/3", 0.2393]], "relaxed_in": "r²SCAN", "starting_structure": "a calculated one from the Alexandria database"}, "values": {"mean_charges_e": {"Co": 0.44, "Ir": -0.15}, "charges_of_unlike_sites_e": {"Ir1": -0.01, "Ir2": -0.22}, "mean_basin_volumes_Å3": {"Co": 10.2, "Ir": 14.7}}, "ground_state": {"method": "r²SCAN", "program": "our DFT code", "energy_above_hull_meV_per_atom": 48, "magnetic_order": "antiferromagnetic", "kind_of_order_is_decided_in_this_method": false}, "notes_on_the_results": {"notes": ["The remaining notes are on the crystal's structure and ground state.", "Another structure of this formula, one built by analogy with a form of NiIr₃, in space group I4/mmm, lies 45 meV per atom below the crystal.", "The magnetic order is undecided, since the lowest states are too close to rank with confidence."]}, "run_times": {"this_property": ["Our DFT code, r²SCAN single point with Bader charges (8 atoms, 2,500 k-points, spin-polarised): 43 s on 16 vCPUs (AMD EPYC)."]}}